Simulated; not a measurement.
{"formula": "TaMn2", "space_group": "Fd-3m", "property": "relaxed structure and formation energy", "method": {"name": "r²SCAN", "program": "dft", "known_error": "On magnetic metals in our tests, it missed measured formation enthalpies by 0.08 eV per atom and volumes by 2% on average. Its competing phases and elements may have used any of our builds. Put on one zero, their energies agreed within 0.13 meV per atom in nine of ten, but about one magnetic run in fifty ended in another state."}, "notes": ["A learned potential took the relaxation's first steps, and DFT finished it. No distortion of lower symmetry was looked for, except any that an order of spins or orbitals brings, so the crystal may be unstable against one.", "The values with spin–orbit coupling rest on a further run, with no atom moved and the spins started along c. All the others leave it out.", "The hull is built from a list of measured and predicted phases of these elements, in the same method. Most of those were relaxed by a learned potential and then loosely by DFT, which in a few left the potential's cell as it was.", "In our tests the cohesive energies of 22 transition metals missed by 0.4 eV per atom on average, and a compound carries its elements' errors in proportion.", "The states at the Fermi level are averaged over about 0.1 eV.", "The formation energy is relative to bcc Ta and antiferromagnetic δ-Mn (lower in r²SCAN than its usual form).", "r²SCAN can give a metal moments that are too large, or that the real one lacks, and can choose the wrong order."], "caution": "Some of these results are doubtful; see the notes after them.", "structure": {"origin_choice": 2, "cell": {"a": 6.915}, "sites": [["Ta", "8a", 0.125, 0.125, 0.125], ["Mn", "16d", 0.5, 0.5, 0.5]], "relaxed_in": "r²SCAN", "before_relaxation": {"source": "a calculated one from the Open Quantum Materials Database", "space_group": "Fd-3m", "origin_choice": 2, "cell": {"a": 6.777}, "sites": [["Ta", "8a", 0.125, 0.125, 0.125], ["Mn", "16d", 0.5, 0.5, 0.5]]}}, "values": {"formation_energy_eV_per_atom": -0.053, "energy_above_hull_meV_per_atom": 42, "cohesive_energy_eV_per_atom": 4.86, "band_gap_eV": 0.0, "states_at_fermi_level_per_eV_per_atom": 0.87, "unenhanced_sommerfeld_coefficient_mJ_per_K2_per_mol_of_atoms": 2.05, "density_g_per_cm3": 11.68, "volume_Å3_per_atom": 13.78, "magnetic_order": "antiferromagnetic", "kind_of_order_is_decided_in_this_method": true, "net_moment_μB_per_formula_unit": 0.0, "formation_energy_with_spin_orbit_eV_per_atom": -0.059, "band_gap_with_spin_orbit_eV": 0.0, "states_at_fermi_level_with_spin_orbit_per_eV_per_atom": 0.88, "dimensions_of_bonding": 3, "is_polar": false, "nearest_neighbours_Å": {"Mn–Mn": 2.44, "Ta–Mn": 2.87}, "neighbours": {"Ta": "12 Mn at 2.87 Å and 4 Ta at 2.99 Å", "Mn": "6 Mn at 2.44 Å and 6 Ta at 2.87 Å [icosahedron]"}, "lowest_mixture_of_other_formulas": [{"formula": "TaMn", "space_group": "Pm-3m", "share_of_atoms": 0.667, "formation_energy_eV_per_atom": -0.131, "structure_is_by_analogy": true}, {"formula": "Mn", "share_of_atoms": 0.333}], "energy_above_that_mixture_meV_per_atom": 34}, "measured": ["Measured on TaMn2 (P63/mmc): formation enthalpy -43 kJ/mol (give or take 0.026, by direct synthesis calorimetry).", "Measured on TaMn2 (P63/mmc): formation enthalpy -43 kJ/mol, or -0.15 eV per atom (give or take 0.026, by direct synthesis calorimetry).", "Measured on TaMn2 (P63/mmc): volume 13.26 Å³/atom (diffraction)."], "notes_on_the_results": {"notes": ["The crystal lies 42 meV per atom above another structure of this formula, one from the Materials Project in space group P6_3/mmc. That structure has a formation energy of −0.095 eV per atom and 14.2 Å³ per atom, and is listed with 12 atoms in its primitive cell. On its own mesh of k-points, that structure's gap is zero in r²SCAN.", "The relaxed crystal is itself among the listed phases, one built by analogy.", "In its magnetic order, a distortion strains the crystal by up to 1.2% and shifts atoms by up to 0.04 Å, which is averaged out in the structure that is given."]}, "run_times": {"relaxation_and_ground_state": ["The learned potential PET-OMat, first guess at the structure, which DFT may not use (6 atoms): 7 s on 4 vCPUs (Intel Xeon).", "r²SCAN single point, 3 runs (6 atoms, spin-polarised): from 8 s (5×5×5 k-mesh) to 13 s (8×8×8 k-mesh, light settings) on 4 vCPUs (AMD EPYC), summing to 32 s.", "r²SCAN relaxation (6 atoms, 8×8×8 k-mesh, spin-polarised, 6 steps): 12 s on 4 vCPUs (AMD EPYC).", "r²SCAN relaxation, 3 runs (12 atoms, spin-polarised): from 16 s (256 k-points, 6 steps) to 30 s (256 k-points, 7 steps) on 16 vCPUs (AMD EPYC), summing to 70 s.", "r²SCAN single point, 13 runs: from 5 s (6 atoms, 8×8×8 k-mesh, light settings) to 30 s (12 atoms, 256 k-points, spin-polarised, light settings) on 4 vCPUs (AMD EPYC), summing to 4.0 min.", "r²SCAN single point, 3 runs (12 atoms, spin-polarised): from 11 s (500 k-points) to 17 s (490 k-points) on 16 vCPUs (AMD EPYC), summing to 45 s.", "r²SCAN single point with band energies (12 atoms, 490 k-points, bands at 129 k-points, spin-polarised): 27 s on 16 vCPUs (AMD EPYC).", "r²SCAN single point with density of states (12 atoms, 108 k-points, 864-point k-mesh for the density of states, spin-polarised): 16 s on 16 vCPUs (AMD EPYC).", "r²SCAN+SOC single point with density of states (12 atoms, 108 k-points, 864-point k-mesh for the density of states): 49 s on 16 vCPUs (AMD EPYC).", "Together these used 75 vCPU-minutes."]}}